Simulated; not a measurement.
{"formula": "Ca2Rh12Ge7", "space_group": "P-6", "property": "relaxed structure and formation energy", "method": {"name": "r²SCAN", "program": "dft", "known_error": "On alloys and other crystals with few anions or none in our tests, it missed measured formation enthalpies by 0.05 eV per atom and volumes by 1.5% on average. Its competing phases and elements may have used any of our builds. Put on one zero, their energies agreed within 0.13 meV per atom in nine of ten, but about one magnetic run in fifty ended in another state."}, "notes": ["A learned potential took the relaxation's first steps, and DFT finished it. No distortion of lower symmetry was looked for, except any that an order of spins or orbitals brings, so the crystal may be unstable against one.", "The hull is built from a list of measured and predicted phases of these elements, in the same method. Most of those were relaxed by a learned potential and then loosely by DFT, which in a few left the potential's cell as it was.", "In our tests the cohesive energies of 22 transition metals missed by 0.4 eV per atom on average, and a compound carries its elements' errors in proportion.", "The states at the Fermi level are averaged over about 0.1 eV.", "A label such as Ca1 counts that element's sites, in the structure's order.", "The formation energy is relative to fcc Ca, fcc Rh and diamond Ge.", "Our list of phases has no other structure of this formula, so none was compared."], "structure": {"cell": {"a": 9.826, "c": 3.917}, "sites": [["Ca", "1a", 0, 0, 0], ["Ca", "1d", "1/3", "2/3", 0.5], ["Rh", "3j", 0.1065, 0.3931, 0], ["Rh", "3j", 0.3896, 0.2111, 0], ["Rh", "3k", 0.0506, 0.7704, 0.5], ["Rh", "3k", 0.5421, 0.1093, 0.5], ["Ge", "1e", "2/3", "1/3", 0], ["Ge", "3j", 0.0699, 0.6189, 0], ["Ge", "3k", 0.2643, 0.0426, 0.5]], "relaxed_in": "r²SCAN", "before_relaxation": {"source": "a calculated one from the Alexandria database", "space_group": "P-6", "cell": {"a": 9.93, "c": 3.94}, "sites": [["Ca", "1a", 0, 0, 0], ["Ca", "1d", "1/3", "2/3", 0.5], ["Rh", "3j", 0.1076, 0.394, 0], ["Rh", "3j", 0.3894, 0.2107, 0], ["Rh", "3k", 0.0503, 0.7706, 0.5], ["Rh", "3k", 0.5424, 0.1095, 0.5], ["Ge", "1e", "2/3", "1/3", 0], ["Ge", "3j", 0.0692, 0.6181, 0], ["Ge", "3k", 0.2637, 0.0422, 0.5]]}}, "values": {"formation_energy_eV_per_atom": -0.673, "energy_above_hull_meV_per_atom": 0, "cohesive_energy_eV_per_atom": 5.27, "band_gap_eV": 0.0, "states_at_fermi_level_per_eV_per_atom": 0.47, "unenhanced_sommerfeld_coefficient_mJ_per_K2_per_mol_of_atoms": 1.1, "density_g_per_cm3": 9.24, "volume_Å3_per_atom": 15.6, "magnetic_order": "none", "dimensions_of_bonding": 3, "is_polar": false, "nearest_neighbours_Å": {"Rh–Ge": 2.36, "Ca–Ge": 3.09}, "neighbours": {"Ca1": "6 Ge at 3.11 Å and 12 Rh (6 at 3.21, 3 at 3.32 and 3 at 3.46 Å)", "Ca2": "6 Ge at 3.09 Å and 9 Rh (6 at 3.17 and 3 at 3.40 Å)", "Rh1 and Rh3": "4 Ge at 2.42 to 2.52 Å, 5 Rh at 2.76 to 3.05 Å and 3 Ca at 3.17 to 3.46 Å", "Rh2": "4 Ge (1 at 2.36, 1 at 2.40 and 2 at 2.46 Å), 7 Rh at 2.76 to 2.93 Å and 1 Ca at 3.32 Å", "Rh4": "5 Ge (1 at 2.47, 2 at 2.66 and 2 at 2.74 Å) and 7 Rh at 2.87 to 3.05 Å", "Ge1": "9 Rh (3 at 2.36 and 6 at 2.74 Å) [tricapped trigonal prism]", "Ge2": "7 Rh at 2.40 to 2.66 Å and 2 Ca at 3.09 Å", "Ge3": "7 Rh at 2.44 to 2.52 Å and 2 Ca at 3.11 Å"}, "shortest_distances_of_other_pairs_Å": {"Ge–Ge": 3.53, "Ca–Ca": 3.92}, "lowest_mixture_of_other_formulas": [{"formula": "CaRh6Ge4", "space_group": "P-6m2", "share_of_atoms": 0.72, "formation_energy_eV_per_atom": -0.705, "structure_is_from": "OQMD"}, {"formula": "Ca5Rh19Ge12", "space_group": "P-62m", "share_of_atoms": 0.214, "formation_energy_eV_per_atom": -0.751, "structure_is_by_analogy": true}, {"formula": "Rh", "share_of_atoms": 0.066}], "energy_above_that_mixture_meV_per_atom": -4}, "notes_on_the_results": {"notes": ["The relaxed crystal is itself among the listed phases, one from Alexandria.", "No lower state came from starting with parallel or opposed spins."]}, "run_times": {"relaxation_and_ground_state": ["The learned potential PET-MAD, first guess at the structure, which DFT may not use (21 atoms): 16 s on 4 vCPUs (AMD EPYC).", "r²SCAN single point, 3 runs (21 atoms): from 36 s (144 k-points, light settings) to 42 s (160 k-points, light settings) on 4 vCPUs, summing to 1.9 min.", "r²SCAN single point, 9 runs: from 11 s (21 atoms, 144 k-points, spin-polarised, light settings) to 2.8 min (42 atoms, 72 k-points, spin-polarised, light settings) on 16 vCPUs, summing to 6.9 min.", "r²SCAN relaxation (21 atoms, 160 k-points, 6 steps): 52 s on 16 vCPUs (AMD EPYC).", "r²SCAN single point with band energies (21 atoms, 160 k-points, bands at 113 k-points): 47 s on 16 vCPUs (AMD EPYC).", "Together these used 2.4 vCPU-hours."]}}